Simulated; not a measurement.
{"formula": "Sr2TeSe", "space_group": "R3m", "property": "spin–orbit splittings at the band edges", "method": {"name": "r²SCAN with spin–orbit coupling", "program": "dft", "known_error": "In our tests on 11 semiconductors with no atom heavier than tellurium, r²SCAN's split-off energies were typically 5% under the measured ones (in Carrier and Wei, arXiv:cond-mat/0403409), while its gaps are usually too narrow, and its spin splittings have had only one test against measurement (Sakano et al., arXiv:1205.3005)."}, "notes": ["The bands, and so the gap, were made self-consistent with spin–orbit coupling, with no atom moved.", "Coordinates of k are in the reciprocal axes of the conventional cell.", "The remaining notes are on the crystal's structure and ground state.", "The gap in r²SCAN+rVV10 is typically 20 to 30% too narrow, by our tests.", "With spin–orbit coupling a gap in r²SCAN+rVV10 is usually too narrow, so it needn't be nearer the real one than the gap without."], "caution": "The crystal's structure or ground state is in some doubt; see the notes after the results.", "structure": {"cell": {"a": 4.475, "c": 23.44}, "sites": [["Sr", "3a", 0, 0, 0], ["Sr", "3a", 0, 0, 0.1783], ["Te", "3a", 0, 0, 0.4212], ["Se", "3a", 0, 0, 0.5907]], "relaxed_in": "r²SCAN+rVV10", "starting_structure": "a calculated one from the Alexandria database"}, "values": {"r²SCAN_gap_without_the_coupling_eV": 2.19, "r²SCAN_gap_with_the_coupling_eV": 1.95, "valence_top_at": "zone-boundary point k = (0, 0, 1.5)", "conduction_bottom_at": "zone-boundary point k = (0, 0.5, 1)", "valence_spin_splitting_meV": 0, "valence_spin_splitting_coefficient_α_eV_Å": "under 0.05", "conduction_spin_splitting_meV": 0, "conduction_spin_splitting_coefficient_α_eV_Å": 0.07}, "ground_state": {"method": "r²SCAN+rVV10", "program": "dft", "energy_above_hull_meV_per_atom": 97, "magnetic_order": "none"}, "notes_on_the_results": {"notes": ["Without the coupling, neither edge is a threefold level that lies clear of the other bands, so no split-off energy is given.", "Spins at the valence edge: the band's two branches lie within 1 meV of each other. Near the zone-boundary point k = (0, 0, 1.5) they have no splitting that is linear in k, or one with a coefficient under 0.05 eV Å.", "Spins at the conduction edge: the band's two branches lie within 1 meV of each other. Near the zone-boundary point k = (0, 0.5, 1) they part by 2αk, with a linear coefficient α of 0.07 eV Å along [1 0 0] and next to nothing across it. The spins keep mostly to one axis, roughly along [1 2 1]. Their component along it makes up 96% of their squared length, with each direction of k weighted by its splitting squared. The points that are equivalent to it, or nearly, have other axes, and over them all the share is 82%. Rashba's pattern makes up 31% of the spins' squared length, with the same weights.", "The remaining notes are on the crystal's structure and ground state.", "Another structure of this formula, one from Alexandria in space group R-3m, lies 80 meV per atom below the crystal."]}, "run_times": {"this_property": ["r²SCAN single point, 2 runs (4 atoms): 5 s (64 k-points) and 9 s (338 k-points) on 4 vCPUs (AMD EPYC).", "r²SCAN single point with band energies, 2 runs (4 atoms, 64 k-points): 5 s (bands at 8 k-points) and 7 s (bands at 51 k-points) on 4 vCPUs.", "r²SCAN+SOC single point with band energies (4 atoms, 64 k-points, with a search for the band edges over many further k-points): 10 s on 16 vCPUs (AMD EPYC).", "Together these used 4.4 vCPU-minutes."]}}